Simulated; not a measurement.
{"formula": "LiCa4B3N6", "space_group": "Im-3m", "property": "relaxed structure and formation energy", "method": {"name": "r²SCAN", "program": "dft", "known_error": "On compounds other than oxides and halides in our tests, it missed measured formation enthalpies by 0.06 eV per atom and volumes by 1.6% on average. Its competing phases and elements may have used any of our builds. Put on one zero, their energies agreed within 0.13 meV per atom in nine of ten, but about one magnetic run in fifty ended in another state."}, "notes": ["A learned potential took the relaxation's first steps, and DFT finished it. No distortion of lower symmetry was looked for, except any that an order of spins or orbitals brings, so the crystal may be unstable against one.", "The hull is built from a list of measured and predicted phases of these elements, in the same method. Most of those were relaxed by a learned potential and then loosely by DFT, which in a few left the potential's cell as it was.", "The formation energy is relative to bcc Li, fcc Ca, α-rhombohedral B and N₂ molecules.", "Our list of phases has no other structure of this formula, so none was compared.", "The gap in r²SCAN is typically 20 to 30% too narrow, by our tests."], "values": {"formation_energy_eV_per_atom": -1.344, "energy_above_hull_meV_per_atom": 0, "cohesive_energy_eV_per_atom": 5.43, "band_gap_eV": 2.73, "gap_is_direct": false, "least_direct_gap_eV": 3.54, "density_g_per_cm3": 2.65, "volume_Å3_per_atom": 12.7, "magnetic_order": "none", "dimensions_of_bonding": 3, "is_polar": false, "nearest_neighbours_Å": {"B–N": 1.33, "Li–N": 2.21, "Ca–N": 2.54}, "neighbours": {"Li": "6 N at 2.21 Å [LiN₆ octahedron]", "Ca": "6 N at 2.54 Å [CaN₆ octahedron, angles 76 to 104°]", "B": "2 N at 1.33 Å (180° apart)", "N": "1 B at 1.33 Å, 1 Li at 2.21 Å and 4 Ca at 2.54 Å"}, "shortest_distances_of_other_pairs_Å": {"Li–Ca": 3.07, "Ca–Ca": 3.54}, "lowest_mixture_of_other_formulas": [{"formula": "Ca3B2N4", "space_group": "Cmce", "share_of_atoms": 0.857, "formation_energy_eV_per_atom": -1.361, "structure_is_from": "the Materials Project"}, {"formula": "Li3BN2", "space_group": "P2_1/c", "share_of_atoms": 0.143, "formation_energy_eV_per_atom": -0.96, "structure_is_from": "the Materials Project"}], "energy_above_that_mixture_meV_per_atom": -41}, "measured": ["Measured at an unlisted temperature: a = 7.115 Å (Zeitschrift für Kristallographie 209, 182, 1994; COD 8103446). The relaxed volume is 1.3% smaller. In the measured cell, the relaxed fractional coordinates put every atom within 0.01 Å of its measured place.", "Measured: density 2.626 g/cm³ (cubic, X-ray density).", "Measured: volume 12.86 Å³/atom (diffraction)."], "structure": {"cell": {"a": 7.085}, "sites": [["Li", "2a", 0, 0, 0], ["Ca", "8c", 0.25, 0.25, 0.25], ["B", "6b", 0, 0.5, 0.5], ["N", "12e", 0.312, 0, 0]], "relaxed_in": "r²SCAN", "before_relaxation": {"source": "a measured one from the Crystallography Open Database", "space_group": "Im-3m", "cell": {"a": 7.115}, "sites": [["Li", "2a", 0, 0, 0], ["Ca", "8c", 0.25, 0.25, 0.25], ["B", "6b", 0, 0.5, 0.5], ["N", "12e", 0.313, 0, 0]]}}, "notes_on_the_results": {"notes": ["Through its 6 N, Li shares faces with 8 Ca. Through its 6 N, Ca shares faces with 2 Li, edges with 6 Ca, and corners with 6 Ca (Ca–N–Ca 160°). That count leaves out B.", "The relaxed crystal is itself among the listed phases, one from the Materials Project, and the Materials Project or the COD lists a sample in its space group.", "No moments survive from a start with parallel spins.", "The band gap is indirect, from H to Γ. The least direct gap lies at Γ."]}, "run_times": {"relaxation_and_ground_state": ["r²SCAN single point, 2 runs (14 atoms): 8 s (6×6×6 k-mesh) and 9 s (4×4×4 k-mesh, spin-polarised) on 4 vCPUs (AMD EPYC).", "r²SCAN relaxation (14 atoms, 4×4×4 k-mesh, 5 steps): 8 s on 4 vCPUs (AMD EPYC).", "r²SCAN single point with band energies, 2 runs (14 atoms, 4×4×4 k-mesh): 6 s (bands at 11 k-points) and 10 s (bands at 32 k-points) on 4 vCPUs (AMD EPYC).", "Together these used 2.7 vCPU-minutes."]}}